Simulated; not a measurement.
{"formula": "CsCuZn2Cl6", "space_group": "C2/c", "property": "spin–orbit splittings at the band edges", "method": {"name": "r²SCAN with spin–orbit coupling", "program": "dft", "known_error": "In our tests on 11 semiconductors with no atom heavier than tellurium, r²SCAN's split-off energies were typically 5% under the measured ones (in Carrier and Wei, arXiv:cond-mat/0403409), while its gaps are usually too narrow, and its spin splittings have had only one test against measurement (Sakano et al., arXiv:1205.3005)."}, "notes": ["The bands, and so the gap, were made self-consistent with spin–orbit coupling, with no atom moved.", "The crystal has an inversion, which with time reversal keeps every level twofold, so no band's spins are split.", "Coordinates of k are in the reciprocal axes of the conventional cell.", "The remaining notes are on the crystal's structure and ground state.", "r²SCAN binds monovalent Cu in halides too weakly against divalent Cu and the metal, by 0.3 to 0.5 eV for each Cu atom in our tests against measurement. So it makes the real CuCl, CuBr and CuI unstable, and halides with less Cu too stable.", "r²SCAN+rVV10 puts Cu's and Ag's filled d levels too high, so such a compound's gap is typically 1 to 2 eV too narrow, and can close."], "structure": {"cell": {"a": 12.716, "b": 15.262, "c": 6.036, "beta": 96.26}, "sites": [["Cs", "4e", 0, 0.1189, 0.25], ["Cu", "4e", 0, 0.6577, 0.25], ["Zn", "8f", 0.1896, 0.4269, 0.1969], ["Cl", "8f", 0.1109, 0.3068, 0.036], ["Cl", "8f", 0.1371, 0.0831, 0.7769], ["Cl", "8f", 0.1287, 0.4408, 0.5459]], "relaxed_in": "r²SCAN+rVV10", "starting_structure": "a calculated one from the Alexandria database"}, "values": {"r²SCAN_gap_without_the_coupling_eV": 2.79, "r²SCAN_gap_with_the_coupling_eV": 2.77, "valence_top_at": "zone-boundary point k = (0, 1, 0)", "conduction_bottom_at": "Γ", "valence_spin_splitting_meV": 0, "valence_spin_splitting_coefficient_α_eV_Å": 0, "conduction_spin_splitting_meV": 0, "conduction_spin_splitting_coefficient_α_eV_Å": 0}, "ground_state": {"method": "r²SCAN+rVV10", "program": "dft", "energy_above_hull_meV_per_atom": 57, "magnetic_order": "none"}, "notes_on_the_results": {"notes": ["Without the coupling, neither edge is a threefold level that lies clear of the other bands, so no split-off energy is given."]}, "run_times": {"this_property": ["r²SCAN single point (20 atoms, 16 k-points): 10 s on 4 vCPUs (Intel Xeon).", "r²SCAN single point (20 atoms, 72 k-points): 14 s on 16 vCPUs (Intel Xeon).", "r²SCAN single point with band energies, 2 runs (20 atoms, 16 k-points): 10 s (bands at 18 k-points) and 22 s (bands at 67 k-points) on 16 vCPUs (Intel Xeon).", "r²SCAN+SOC single point with band energies (20 atoms, 16 k-points, with a search for the band edges over many further k-points): 23 s on 16 vCPUs (Intel Xeon).", "Together these used 19 vCPU-minutes."]}}